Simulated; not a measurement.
{"material": "amorphous SiO₂/largely crystalline HfO₂ with an oxide layer of 75% Be and 25% Sc", "family": "dipole layers between amorphous silica and largely crystalline hafnia", "design": {"dopant": "Sc", "codopant": "Be", "share": 75}, "added_cations_1e14_per_cm2": {"Be": 5.44, "Sc": 1.81}, "method": "Learned potentials made this structure. NEP89 quenched the two films, and PET-MAD relaxed them, and then, with every mass set to 25 u, melted the middle of the stack at 5000 K, held it at 3200 K for 4.5 ps, cooled it to 1400 K in 9 ps and then to 100 K, and relaxed it. r²SCAN at 500 eV (PAW, Γ point, dipole correction) then relaxed it for up to 12 steps, towards 0.12 eV/Å. Atoms tagged 0 stayed where the potentials put them, and those tagged 2 moved as one body. The undoped stacks' and crystalline oxides' values were calculated beforehand in the DFT code, with the same PAW files. A threshold shift is the vacuum step of a blank, which is the same stack with a layer of HfO₂, less this stack's.", "check_against_measurements": "This method missed its check: for six elements, differences between mean shifts were 0.32 V off, where 0.25 was allowed and predicting no change gives 0.44. That supports a large change's direction, and not its size. The other quantities are unchecked. No measured shift was compared for Be. Measured with Sc alone, in other stacks: −0.05 V for a whole film of its oxide, with fixed charge taken out (Adachi et al., ECS Transactions 11(4), 157, 2007).", "limits": "There is no silicon channel, gate metal or fixed charge, and the layer was put at the interface by hand. The potentials have no explicit long-range electrostatics. PET-MAD's energies favour large dipoles more than r²SCAN's do, so it probably exaggerates differences between layers. The slab's free faces can set its gap. The melt's height is fixed by an assumed volume for each oxide, which the added thickness mostly repeats.", "note": "This is one small glass. Its step scatters from glass to glass by 0.6 to 1.2 V, depending on the layer, so only the mean of many is a prediction. A state's shares are as the DFT code divides it among the atoms, and another division would give other shares.", "zero_of_the_shifts": "The blank only adds HfO₂ to HfO₂, which should shift nothing, yet its vacuum step lies 0.26 ± 0.05 V from that of the stack with no layer, for an unknown cause. So the zero of these shifts is unsure by about that much, and those from the blank were mostly more negative than the measured ones.", "threshold_shift_of_all_cells_V": {"mean": 0.051, "standard_error": 0.065, "cells": 128, "mean_from_the_stack_with_no_layer": 0.316}, "r2SCAN": {"vacuum_step_hafnia_less_silica_eV": -2.645, "slab_gap_eV": 3.411, "highest_filled_state_shares": {"O": 0.94, "Si": 0.04, "Hf": 0.0, "Be": 0.02, "Sc": 0.0}, "lowest_empty_state_shares": {"O": 0.4, "Si": 0.0, "Hf": 0.6, "Be": 0.0, "Sc": 0.0}, "threshold_shift_V": 1.06, "largest_force_left_eV_per_angstrom": 0.061, "dopants": {"Be": {"effective_coordination_number": 3.03, "oxygen_bond_angstrom": 1.57, "share_of_its_oxygens_on_Si": 0.65, "share_of_its_oxygens_on_Hf": 0.47}, "Sc": {"effective_coordination_number": 4.6, "oxygen_bond_angstrom": 2.05, "share_of_its_oxygens_on_Si": 0.2, "share_of_its_oxygens_on_Hf": 0.8}}, "Si_O_Si_bridges": 39, "oxygens_on_one_Si": 19, "O_O_bonds": 0}, "structure_from_the_learned_potentials": {"cell_angstrom": [10.5, 10.5, 28.0], "elements": "O O Si O O O O Si O O O Si O O O Si O Si Si O O O O O O O Si O Si Si O O O Si O O Si O Si O Si O O O O Si O O Si O Si O O O O Si O O Si O O Si Si O O Si Si O Si Si O O O Hf O Hf O Hf Hf Hf Hf Hf O O O O O Hf O O O O O O O Hf O Hf O Hf O Hf O O Hf O Hf O Hf O O O Hf O O O O Hf O O O O O Hf O Hf Hf O O O Hf O Hf O O O O Hf O Hf O O O O Be Sc Be O Be O O Sc O Be O O O O O Be Be", "tags": "01110110011110011111010011011001010100000110011000001100011110110000110111122212122222121112121122212221112212111122212212121121121111112222212111111111111111111", "positions_angstrom": [[8.967, 6.445, 8.283], [0.803, 3.431, 15.324], [1.138, 3.231, 11.962], [5.045, 6.714, 9.885], [9.405, 0.626, 8.169], [8.47, 8.214, 12.781], [9.135, 4.706, 10.271], [9.169, 3.607, 6.414], [5.308, 5.463, 5.455], [2.514, 3.551, 12.802], [8.815, 0.587, 10.735], [7.76, 7.055, 11.958], [3.803, 7.886, 11.863], [7.286, 8.563, 8.047], [1.901, 3.538, 7.696], [2.092, 2.51, 15.268], [8.183, 2.883, 12.285], [2.005, 4.34, 9.092], [9.797, 10.456, 9.595], [3.006, 9.398, 9.832], [4.008, 9.13, 7.536], [3.583, 4.739, 9.23], [6.119, 5.39, 7.888], [0.86, 5.498, 8.956], [4.484, 0.035, 11.601], [4.168, 8.069, 16.307], [3.455, 10.267, 8.531], [8.484, 5.65, 12.504], [3.336, 9.377, 11.413], [6.698, 5.622, 6.336], [3.082, 10.198, 5.374], [0.761, 0.153, 10.146], [2.336, 0.606, 7.707], [7.821, 1.341, 11.735], [7.866, 4.524, 5.989], [3.651, 3.055, 15.35], [9.377, 0.523, 6.542], [7.292, 7.122, 5.98], [1.704, 3.716, 6.093], [3.676, 7.601, 5.24], [1.979, 0.696, 6.113], [2.04, 1.245, 14.343], [6.184, 6.91, 12.312], [3.804, 6.419, 7.42], [4.608, 0.813, 9.054], [4.03, 3.606, 12.182], [6.477, 1.513, 10.856], [8.884, 2.026, 6.09], [8.414, 7.812, 8.958], [9.402, 3.874, 7.999], [4.685, 5.792, 8.611], [0.396, 0.261, 5.965], [1.526, 3.529, 10.409], [10.422, 6.353, 14.317], [2.661, 4.949, 5.531], [9.754, 5.168, 8.904], [0.123, 4.007, 5.732], [0.632, 1.754, 12.178], [4.539, 8.338, 17.922], [4.315, 5.179, 11.924], [7.798, 7.312, 10.378], [7.172, 8.71, 6.413], [9.634, 5.172, 13.662], [4.109, 2.626, 10.881], [8.358, 9.813, 6.044], [4.127, 9.036, 5.919], [3.829, 6.07, 5.837], [2.122, 2.226, 5.537], [4.816, 6.66, 11.493], [4.928, 1.253, 10.591], [5.762, 9.239, 5.747], [9.568, 8.859, 9.336], [7.319, 1.895, 18.58], [7.489, 3.129, 16.887], [2.085, 9.868, 12.37], [3.863, 9.472, 21.225], [0.362, 5.591, 22.705], [2.11, 1.636, 22.328], [5.166, 1.725, 14.746], [7.359, 4.228, 21.235], [5.558, 5.637, 18.687], [2.112, 6.888, 22.333], [9.102, 5.638, 20.753], [7.364, 8.036, 22.76], [9.099, 0.388, 20.742], [0.361, 8.034, 22.756], [5.524, 9.72, 17.24], [0.361, 4.225, 21.23], [7.397, 9.839, 19.036], [3.877, 9.516, 18.973], [5.438, 1.856, 16.841], [5.614, 8.358, 20.944], [1.821, 9.842, 16.755], [2.11, 5.637, 20.75], [8.814, 7.272, 17.371], [2.087, 9.817, 14.621], [7.359, 2.783, 22.758], [7.361, 9.474, 21.225], [9.108, 3.112, 20.941], [9.218, 5.79, 18.677], [9.11, 8.358, 20.941], [0.36, 9.473, 21.226], [7.356, 0.341, 22.699], [0.332, 4.503, 19.068], [7.502, 8.746, 17.215], [1.739, 7.072, 16.917], [9.107, 1.637, 22.327], [5.609, 3.111, 20.944], [2.034, 0.483, 18.46], [5.612, 5.64, 20.751], [5.638, 4.379, 17.126], [0.134, 9.092, 14.59], [0.303, 3.288, 17.31], [5.086, 2.898, 13.18], [3.863, 0.338, 22.698], [2.113, 3.108, 20.938], [0.361, 2.781, 22.75], [9.161, 0.698, 18.564], [5.608, 0.388, 20.74], [3.862, 8.033, 22.755], [7.376, 4.846, 19.113], [2.111, 8.358, 20.941], [6.057, 7.525, 18.126], [5.613, 6.887, 22.338], [0.378, 9.756, 19.039], [3.859, 3.214, 17.477], [5.609, 1.634, 22.328], [8.726, 4.197, 14.554], [3.934, 4.456, 19.141], [0.353, 0.341, 22.698], [5.64, 0.705, 18.621], [7.074, 2.425, 15.008], [2.023, 5.955, 18.608], [9.155, 9.867, 17.029], [0.439, 1.764, 18.761], [9.2, 1.993, 16.938], [7.358, 5.591, 22.715], [9.11, 6.888, 22.337], [3.858, 2.78, 22.757], [3.861, 4.225, 21.232], [2.108, 0.386, 20.745], [3.81, 1.653, 18.815], [3.861, 5.59, 22.707], [0.333, 7.042, 18.955], [2.795, 7.434, 15.88], [8.519, 9.53, 14.109], [0.71, 7.612, 14.345], [2.283, 7.778, 14.489], [7.975, 3.074, 13.868], [10.466, 4.272, 12.52], [9.081, 4.46, 17.179], [0.27, 8.437, 17.422], [6.893, 8.983, 15.316], [8.887, 4.222, 11.614], [4.392, 10.342, 14.797], [2.186, 4.417, 17.337], [3.822, 6.981, 18.642], [2.114, 1.95, 16.899], [7.685, 0.522, 13.129], [5.228, 9.276, 15.613], [1.112, 0.457, 11.569]]}, "structure_after_r2SCAN": {"cell_angstrom": [10.5, 10.5, 28.0], "elements": "O O Si O O O O Si O O O Si O O O Si O Si Si O O O O O O O Si O Si Si O O O Si O O Si O Si O Si O O O O Si O O Si O Si O O O O Si O O Si O O Si Si O O Si Si O Si Si O O O Hf O Hf O Hf Hf Hf Hf Hf O O O O O Hf O O O O O O O Hf O Hf O Hf O Hf O O Hf O Hf O Hf O O O Hf O O O O Hf O O O O O Hf O Hf Hf O O O Hf O Hf O O O O Hf O Hf O O O O Be Sc Be O Be O O Sc O Be O O O O O Be Be", "tags": "01110110011110011111010011011001010100000110011000001100011110110000110111122212122222121112121122212221112212111122212212121121121111112222212111111111111111111", "positions_angstrom": [[8.967, 6.445, 8.283], [1.024, 3.724, 15.306], [1.188, 3.297, 11.984], [5.047, 6.746, 9.867], [9.405, 0.626, 8.169], [8.472, 8.298, 12.755], [9.156, 4.731, 10.285], [9.169, 3.607, 6.414], [5.308, 5.463, 5.455], [2.566, 3.654, 12.805], [8.805, 0.644, 10.733], [7.779, 7.108, 11.957], [3.841, 7.936, 11.868], [7.286, 8.563, 8.047], [1.901, 3.538, 7.696], [2.326, 2.817, 15.244], [8.254, 2.97, 12.289], [2.007, 4.346, 9.085], [9.786, 10.477, 9.601], [2.996, 9.43, 9.85], [4.008, 9.13, 7.536], [3.586, 4.743, 9.237], [6.119, 5.39, 7.888], [0.86, 5.498, 8.956], [4.593, 0.042, 11.568], [4.376, 8.357, 16.337], [3.455, 10.267, 8.531], [8.56, 5.743, 12.532], [3.401, 9.431, 11.409], [6.698, 5.622, 6.336], [3.082, 10.198, 5.374], [0.742, 0.194, 10.173], [2.336, 0.606, 7.707], [7.821, 1.45, 11.701], [7.866, 4.524, 5.989], [3.87, 3.391, 15.34], [9.377, 0.523, 6.542], [7.292, 7.122, 5.98], [1.704, 3.716, 6.093], [3.676, 7.601, 5.24], [1.979, 0.696, 6.113], [2.324, 1.504, 14.377], [6.209, 6.937, 12.316], [3.804, 6.419, 7.42], [4.608, 0.813, 9.054], [4.069, 3.656, 12.146], [6.491, 1.664, 10.81], [8.884, 2.026, 6.09], [8.414, 7.812, 8.958], [9.402, 3.874, 7.999], [4.685, 5.792, 8.611], [0.396, 0.261, 5.965], [1.536, 3.55, 10.421], [10.541, 6.536, 14.268], [2.661, 4.949, 5.531], [9.754, 5.168, 8.904], [0.123, 4.007, 5.732], [0.695, 1.817, 12.24], [4.761, 8.672, 17.943], [4.351, 5.224, 11.889], [7.799, 7.314, 10.378], [7.172, 8.71, 6.413], [9.747, 5.319, 13.674], [4.078, 2.623, 10.886], [8.358, 9.813, 6.044], [4.127, 9.036, 5.919], [3.829, 6.07, 5.837], [2.122, 2.226, 5.537], [4.844, 6.709, 11.474], [4.956, 1.29, 10.566], [5.762, 9.239, 5.747], [9.55, 8.875, 9.374], [7.546, 2.252, 18.496], [7.753, 3.442, 16.75], [2.179, 10.005, 12.369], [4.096, 9.876, 21.236], [0.594, 5.995, 22.716], [2.343, 2.039, 22.34], [5.299, 1.914, 14.751], [7.592, 4.632, 21.246], [5.797, 5.974, 18.684], [2.344, 7.292, 22.344], [9.334, 6.042, 20.765], [7.596, 8.44, 22.771], [9.332, 0.791, 20.753], [0.594, 8.438, 22.767], [5.738, 10.041, 17.24], [0.594, 4.629, 21.242], [7.612, 10.214, 19.048], [4.1, 9.867, 18.977], [5.6, 2.15, 16.833], [5.847, 8.762, 20.956], [1.967, 10.164, 16.748], [2.343, 6.041, 20.761], [9.026, 7.62, 17.411], [2.158, 10.066, 14.577], [7.591, 3.187, 22.769], [7.593, 9.878, 21.237], [9.34, 3.516, 20.953], [9.439, 6.124, 18.684], [9.343, 8.762, 20.952], [0.593, 9.877, 21.238], [7.588, 0.745, 22.711], [0.561, 4.854, 19.072], [7.718, 9.087, 17.232], [1.942, 7.412, 16.96], [9.34, 2.041, 22.339], [5.842, 3.515, 20.955], [2.251, 0.832, 18.435], [5.845, 6.044, 20.763], [5.916, 4.688, 17.138], [0.235, 9.305, 14.521], [0.539, 3.632, 17.3], [5.155, 2.975, 13.128], [4.095, 0.742, 22.71], [2.345, 3.512, 20.95], [0.594, 3.185, 22.762], [9.37, 1.068, 18.552], [5.841, 0.792, 20.751], [4.094, 8.436, 22.767], [7.611, 5.233, 19.161], [2.344, 8.762, 20.952], [6.284, 7.871, 18.165], [5.845, 7.291, 22.349], [0.605, 10.126, 19.069], [4.096, 3.553, 17.463], [5.842, 2.038, 22.34], [8.842, 4.334, 14.597], [4.172, 4.81, 19.141], [0.586, 0.744, 22.709], [5.855, 1.058, 18.598], [7.227, 2.565, 14.972], [2.248, 6.294, 18.618], [9.366, 10.206, 17.061], [0.662, 2.123, 18.744], [9.451, 2.322, 16.891], [7.591, 5.995, 22.727], [9.343, 7.292, 22.348], [4.091, 3.184, 22.769], [4.094, 4.628, 21.243], [2.341, 0.789, 20.757], [4.023, 2.009, 18.825], [4.094, 5.994, 22.718], [0.553, 7.387, 19.0], [2.992, 7.753, 15.911], [8.595, 9.673, 14.01], [0.842, 7.809, 14.346], [2.414, 8.035, 14.536], [8.106, 3.199, 13.848], [10.53, 4.359, 12.549], [9.304, 4.795, 17.178], [0.469, 8.776, 17.486], [7.078, 9.214, 15.338], [8.955, 4.301, 11.644], [4.572, 10.543, 14.794], [2.413, 4.752, 17.343], [4.048, 7.321, 18.669], [2.35, 2.279, 16.887], [7.651, 0.637, 13.095], [5.412, 9.509, 15.612], [1.153, 0.54, 11.557]]}, "run_times": ["melt and quench of 2 cells with the learned potential PET-MAD, 64 runs (161 atoms): 1,920 to 4,810 s each on 4 vCPUs (AMD EPYC, Intel Xeon).", "r²SCAN relaxation, 128 runs (161 atoms): 111 to 1,269 s each on 16 vCPUs (AMD EPYC, Intel Xeon).", "HSE06 single point, 4 runs (161 atoms): 605 to 812 s each on 16 vCPUs (AMD EPYC, Intel Xeon)."]}